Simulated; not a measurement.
{"formula": "SrLaGaO4", "space_group": "I4mm", "property": "point defect", "of": {"defect": "La on Sr's site"}, "method": {"name": "HSE06 supercell at one k-point, with the atoms held where r²SCAN left them after a search in PBEsol, and corrected for its size", "program": "VASP 6.6.1, with our DFT code for the band gap and the permittivities, and pydefect 0.10.1 for the correction"}, "notes": ["Charges from +1 to −1 were calculated, in a supercell of 63 atoms whose images lie 10.3 Å apart. There, at one mean-value k-point, away from Γ, VASP relaxed ten defect structures with PBEsol, and then, with r²SCAN, the best at each charge that the defect held. A relaxation stops, often at its first step in the second functional, once it is predicted to gain under 4 meV more in the first or 8 meV in the second, and that gain is counted. One that runs out of steps may have up to 50 meV left. The size correction (after Kumagai and Oba) uses a static permittivity of 21 to 29 by axis.", "Only the nearest neighbours are listed, so longer bonds may be left out.", "The remaining notes are on the crystal's structure and ground state.", "The gap in r²SCAN is typically 20 to 30% too narrow, by our tests."], "caution": "Some of these results are doubtful; see the notes after them.", "values": {"host_band_gap_eV": 4.79, "stable_charges": [1, 0], "further_charges_may_be_stable": true, "transition_levels": [{"charges": "+1/0", "above_valence_band_eV": 4.77, "below_conduction_band_eV": 0.01, "kind": "shallow donor"}]}, "structure": {"cell": {"a": 3.849, "c": 12.575}, "sites": [["Sr", "2a", 0, 0, 0], ["La", "2a", 0, 0, 0.2836], ["Ga", "2a", 0, 0, 0.6353], ["O", "2a", 0, 0, 0.4739], ["O", "2a", 0, 0, 0.8068], ["O", "4b", 0, 0.5, 0.147]], "relaxed_in": "r²SCAN", "starting_structure": "a calculated one from the Materials Project"}, "ground_state": {"method": "r²SCAN", "program": "our DFT code", "energy_above_hull_meV_per_atom": 0, "magnetic_order": "none"}, "notes_on_the_results": {"notes": ["VASP then ran HSE06 on two of the defect's structures and on the perfect cell, with the atoms held. Those are the states that were stable in r²SCAN or might become so, with any other spin that lay lowest in PBEsol but that neither of the two could hold, and the hybrid hasn't tested any other charge. The valence-band top is the perfect cell's highest level, moved by r²SCAN's step from its k-point to the true top, and the gap of 4.8 eV is HSE06's by our DFT code.", "As the Fermi level rises through the gap, the defect's charge goes from +1 to 0. (+1/0) is shallow: no deeper state of its electron was found, and a hydrogen-like model with a calculated band mass of 0.68 free-electron masses binds it by roughly 0.013 eV. No negative state was found to be stable in the gap.", "Counting from the valence-band top, the study from r²SCAN's energies, in the same gap, has (+1/0) shallow, about 0.013 eV from the conduction-band bottom by a hydrogen-like model.", "At a charge of +1, it has 9 O at 2.33 to 2.65 Å, where Sr had 9 O at 2.43 to 2.74 Å.", "Where La has a partly filled d or f shell, its levels are less sure, since its structures and spins come from semilocal functionals, and a hybrid too can misplace such a shell. Much of the conduction-band bottom lies on La, whose 4f levels r²SCAN misplaces, so the defect's levels are less sure than usual. At a charge of −1 the extra electrons spread widely from each of the search's usual starting structures that settled in PBEsol, whose conduction band lies too low. So four distorted starting structures were relaxed again at a k-point where that band lies 0.27 eV higher. None gave a settled structure with those electrons localised in the gap. A DX centre isn't ruled out.", "A shallow level's depth isn't the hybrid's own, since the model takes its mass and permittivity from the study in r²SCAN. HSE06 often makes so wide a gap too narrow, by a few tenths of an eV or, in the widest, by over 2 eV, so levels may lie further from one edge or both than is given, and one just inside the true gap may be missed."], "on_the_method": {"known_error": "This sort of defect wasn't checked systematically, but donors' levels deeper than 0.1 eV were 0.3 eV from measured ones on average, and anion vacancies' 0.5 eV."}}, "run_times": {"this_property": ["Our DFT code, r²SCAN single point (7 atoms, 100 k-points): 5 s on 4 vCPUs (Intel Xeon).", "Our DFT code, HSE06 single point with band energies (7 atoms, 75 k-points, bands at 4 k-points): 23 s on 16 vCPUs (Intel Xeon).", "Our DFT code, r²SCAN single point with band energies (7 atoms, 243 k-points, bands at 4 k-points): 5 s on 4 vCPUs (Intel Xeon).", "Our DFT code, r²SCAN DFPT Γ-point phonons, permittivity and Born charges with their ground state (7 atoms, 100 k-points, further k-points of its own for the field's response): 29 s on 4 vCPUs (AMD EPYC).", "pydefect, finite-size charge corrections, 14 runs: 2 to 3 s each on 4 vCPUs, summing to 34 s.", "Its runs, timed or not, include those on the perfect crystal, and the semilocal search for the defect's structures."]}}